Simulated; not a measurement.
{"material": "amorphous Si₀.₈Ti₀.₂O₁.₇₁N₀.₁₉ on 4H-SiC", "family": "amorphous insulators on GaN and silicon carbide", "design": {"channel": "4H-SiC", "host": "Si", "guest": "Ti", "share": 0.2, "nitrogen": 0.1}, "what": "one cell of amorphous Si₀.₈Ti₀.₂O₁.₇₁N₀.₁₉", "formula": "Ti8N8O68Si32", "method": "Quenched from the melt with the learned potential PET-MAD, which also gave the vibrations, and relaxed with its cell in r²SCAN (our DFT code). The gap with vibrations is from one snapshot, so its difference from the gap at rest is noisy. A gap is at Γ. It passes over one filled level for every 20 anions, and up to as many empty ones that are spread over fewer than ten atoms. The optical permittivity is from r²SCAN in VASP.", "check_against_measurements": {"summary": "Barriers for holes were compared with 18 photoemission values from three groups, mostly of simple oxides on GaN. A change of insulator within one group's values was 0.63 eV off, against 1.03 eV for predicting no change, but among the metal oxides alone it was hardly better than predicting no change. Barriers for electrons failed the same check (1.6 eV off, no better than no change), and oxynitrides, the interface's own dipole and the other properties are unchecked.", "properties": {"barrier for holes": {"bar": "missed, with an error in a change of 0.63 eV, where 0.5 was allowed and predicting no change gives 1.03", "least_change_taken_as_resolved": "0.65 eV"}}, "failed": {"barrier for electrons": "an error in a change of 1.63 eV, against a bar of 0.50 and 1.60 for predicting no change"}}, "known_limit": "Against 12 measured cases on GaN and SiC, ten of this method's conduction edges were within about 0.8 eV, as often high as low. MgO's was about 3 eV too low, and that of an oxide of Al and Ti 1.5 eV too high. So a change in the barrier for electrons between insulators was no better than predicting none.", "caveats": ["By our own rule, a cell is partly crystallised if its cations' strongest Bragg peak is over half a perfect crystal's. Glassy ones have 0.15 to 0.4 of it, and some lie between.", "The hybrid's gaps of these glasses can miss those of real films by about 2 eV either way. Silica's is 9.9 eV against a measured 8.9 (Afanas'ev and Stesmans, 2000), and MgO's barriers on GaN are 2.3 eV for holes and 0.1 for electrons, against a measured 1.2 and 2.8 (Supardan and colleagues, 2019)."], "quench_ps": 13.8, "partly_crystallised": false, "density_g_cm3": 2.209, "optical_permittivity_zz": 2.497, "gap_ev": {"r2scan": 3.452, "hse06": 4.573, "dielectric_dependent_pbe0": 6.762, "dielectric_dependent_pbe0_with_vibrations": 6.419}, "cations": {"Si": {"anions_around": 3.938, "median_bond_angstrom": 1.625}, "Ti": {"anions_around": 4.25, "median_bond_angstrom": 1.812}}, "largest_force_left_ev_angstrom": 0.049, "structure_from_learned_potential": {"lattice_angstrom": [[12.307, 0.0, 0.0], [0.0, 12.307, 0.0], [0.0, 0.0, 12.307]], "sites_fractional": [["O", 0.9566, 0.998, 0.8687], ["Ti", 0.2207, 0.5542, 0.3496], ["O", 0.9622, 0.0421, 0.6547], ["Si", 0.9561, 0.5431, 0.7945], ["Si", 0.9928, 0.7917, 0.3307], ["O", 0.8877, 0.1056, 0.2896], ["O", 0.0263, 0.4464, 0.7432], ["Si", 0.4691, 0.5119, 0.3977], ["Si", 0.2719, 0.0128, 0.0293], ["O", 0.3152, 0.2739, 0.0256], ["O", 0.6588, 0.0363, 0.8493], ["O", 0.6984, 0.4767, 0.6402], ["N", 0.5862, 0.8981, 0.6896], ["O", 0.8517, 0.1278, 0.9977], ["Si", 0.6182, 0.1451, 0.9125], ["N", 0.9322, 0.5163, 0.1342], ["O", 0.6865, 0.1846, 0.2469], ["Si", 0.3524, 0.2142, 0.1377], ["O", 0.9897, 0.002, 0.0876], ["O", 0.2367, 0.6109, 0.2162], ["O", 0.0075, 0.2947, 0.2598], ["Ti", 0.4176, 0.3202, 0.3095], ["O", 0.3412, 0.4677, 0.3773], ["Si", 0.0861, 0.7023, 0.9481], ["O", 0.1675, 0.0241, 0.6108], ["O", 0.4922, 0.3614, 0.725], ["Si", 0.6721, 0.6074, 0.9478], ["Si", 0.1621, 0.7542, 0.511], ["O", 0.0831, 0.2154, 0.6737], ["Si", 0.616, 0.7935, 0.6012], ["O", 0.1319, 0.2909, 0.9], ["Si", 0.7303, 0.585, 0.7058], ["Si", 0.2313, 0.5478, 0.0987], ["O", 0.1458, 0.7293, 0.6398], ["N", 0.4535, 0.7141, 0.1476], ["Si", 0.8297, 0.2418, 0.9368], ["O", 0.1087, 0.0867, 0.2466], ["O", 0.4206, 0.1772, 0.6515], ["O", 0.3335, 0.9225, 0.9604], ["O", 0.0482, 0.7706, 0.4475], ["Ti", 0.4247, 0.1285, 0.5143], ["O", 0.427, 0.2542, 0.4362], ["Ti", 0.7248, 0.8467, 0.3568], ["O", 0.6317, 0.273, 0.5581], ["Si", 0.064, 0.1067, 0.6004], ["O", 0.2996, 0.071, 0.4502], ["Si", 0.8344, 0.7772, 0.0235], ["Si", 0.9373, 0.6552, 0.144], ["O", 0.6293, 0.7617, 0.2819], ["O", 0.9149, 0.5072, 0.9127], ["O", 0.7366, 0.5217, 0.0257], ["N", 0.48, 0.2385, 0.19], ["Si", 0.4312, 0.6482, 0.0328], ["Si", 0.4453, 0.8684, 0.6683], ["O", 0.4777, 0.6389, 0.3635], ["O", 0.508, 0.1857, 0.8518], ["O", 0.6769, 0.5687, 0.8236], ["O", 0.0403, 0.142, 0.4753], ["O", 0.6997, 0.0901, 0.648], ["Si", 0.096, 0.7661, 0.7537], ["O", 0.7599, 0.1451, 0.447], ["O", 0.8001, 0.9265, 0.7353], ["O", 0.1622, 0.4373, 0.1232], ["O", 0.8511, 0.338, 0.026], ["N", 0.3543, 0.8356, 0.7564], ["O", 0.7083, 0.2429, 0.889], ["O", 0.6871, 0.6924, 0.6463], ["O", 0.1555, 0.6162, 0.0147], ["O", 0.0043, 0.6838, 0.2536], ["Si", 0.6638, 0.1468, 0.5364], ["Si", 0.6817, 0.9879, 0.7308], ["Si", 0.2668, 0.9782, 0.5369], ["N", 0.97, 0.7256, 0.0207], ["O", 0.2902, 0.2755, 0.2385], ["O", 0.1858, 0.9444, 0.1028], ["O", 0.995, 0.8438, 0.729], ["O", 0.0499, 0.8874, 0.2629], ["O", 0.2218, 0.6511, 0.4577], ["Si", 0.3104, 0.8184, 0.8795], ["Si", 0.9051, 0.0093, 0.9897], ["Si", 0.0832, 0.9789, 0.1752], ["Ti", 0.0422, 0.3022, 0.7846], ["O", 0.505, 0.4908, 0.5206], ["O", 0.5614, 0.0819, 0.4841], ["O", 0.8627, 0.5907, 0.7176], ["O", 0.0396, 0.6509, 0.8201], ["O", 0.741, 0.7218, 0.9498], ["N", 0.6104, 0.1178, 0.0424], ["O", 0.3399, 0.0843, 0.1174], ["O", 0.4865, 0.7695, 0.5817], ["O", 0.5257, 0.431, 0.3121], ["O", 0.3157, 0.2594, 0.8132], ["O", 0.3532, 0.5383, 0.0527], ["Si", 0.5183, 0.7022, 0.2566], ["Si", 0.927, 0.9557, 0.7469], ["Si", 0.436, 0.2468, 0.762], ["Ti", 0.5784, 0.3976, 0.6106], ["O", 0.821, 0.7234, 0.146], ["O", 0.913, 0.2597, 0.8357], ["O", 0.2337, 0.861, 0.4904], ["O", 0.8239, 0.9061, 0.0082], ["N", 0.1652, 0.7905, 0.8723], ["O", 0.2207, 0.1022, 0.9443], ["O", 0.3884, 0.9678, 0.5925], ["Si", 0.7604, 0.1049, 0.3219], ["Si", 0.2476, 0.2302, 0.9215], ["O", 0.0936, 0.4826, 0.3379], ["O", 0.712, 0.9836, 0.3087], ["Si", 0.8571, 0.4691, 0.026], ["Ti", 0.0433, 0.4263, 0.2114], ["Si", 0.5948, 0.1796, 0.1537], ["Ti", 0.0158, 0.163, 0.3284], ["O", 0.6801, 0.8351, 0.4936], ["O", 0.8672, 0.8151, 0.3551], ["O", 0.3629, 0.7154, 0.9438], ["O", 0.5472, 0.6103, 0.9813]]}, "structure_after_r2scan": {"lattice_angstrom": [[12.251, -0.119, -0.099], [-0.119, 12.414, 0.332], [-0.099, 0.332, 12.277]], "sites_fractional": [["O", 0.9594, 0.9914, 0.8706], ["Ti", 0.2169, 0.5657, 0.3595], ["O", 0.964, 0.0457, 0.6567], ["Si", 0.9552, 0.5443, 0.7978], ["Si", 0.9885, 0.7847, 0.3306], ["O", 0.8908, 0.1088, 0.2906], ["O", 0.0247, 0.4545, 0.7422], ["Si", 0.4594, 0.5094, 0.3897], ["Si", 0.2717, 0.0108, 0.0255], ["O", 0.3227, 0.2709, 0.0128], ["O", 0.6622, 0.0319, 0.8549], ["O", 0.7012, 0.4825, 0.6353], ["N", 0.5845, 0.8991, 0.6961], ["O", 0.8565, 0.1207, 0.9934], ["Si", 0.622, 0.1394, 0.9119], ["N", 0.9298, 0.5106, 0.1381], ["O", 0.6912, 0.1907, 0.247], ["Si", 0.3568, 0.2083, 0.1275], ["O", 0.9822, 0.9866, 0.0919], ["O", 0.2356, 0.6258, 0.2234], ["O", 0.0174, 0.2956, 0.267], ["Ti", 0.4182, 0.3169, 0.2938], ["O", 0.3295, 0.4715, 0.3831], ["Si", 0.0819, 0.703, 0.9519], ["O", 0.1728, 0.0336, 0.6196], ["O", 0.5023, 0.3544, 0.7197], ["Si", 0.6693, 0.5967, 0.946], ["Si", 0.1582, 0.7559, 0.5144], ["O", 0.0811, 0.2229, 0.6683], ["Si", 0.614, 0.7989, 0.6097], ["O", 0.1392, 0.2941, 0.8889], ["Si", 0.7271, 0.5839, 0.7086], ["Si", 0.2322, 0.5581, 0.1123], ["O", 0.1409, 0.7279, 0.644], ["N", 0.4726, 0.7217, 0.1378], ["Si", 0.8329, 0.2385, 0.9364], ["O", 0.1077, 0.0824, 0.2397], ["O", 0.4267, 0.1757, 0.6445], ["O", 0.3311, 0.9224, 0.9597], ["O", 0.0421, 0.7564, 0.4494], ["Ti", 0.4254, 0.1301, 0.5083], ["O", 0.4306, 0.2577, 0.4265], ["Ti", 0.7244, 0.8539, 0.3667], ["O", 0.6419, 0.276, 0.5514], ["Si", 0.0672, 0.1121, 0.6031], ["O", 0.2937, 0.0783, 0.4482], ["Si", 0.8278, 0.7694, 0.0178], ["Si", 0.9292, 0.6487, 0.1447], ["O", 0.6257, 0.772, 0.2966], ["O", 0.9161, 0.5026, 0.9165], ["O", 0.7346, 0.5104, 0.0268], ["N", 0.4841, 0.2358, 0.1824], ["Si", 0.4357, 0.6506, 0.0333], ["Si", 0.443, 0.8718, 0.6699], ["O", 0.4727, 0.6377, 0.3586], ["O", 0.5095, 0.1744, 0.8483], ["O", 0.673, 0.5541, 0.8247], ["O", 0.0461, 0.1406, 0.4738], ["O", 0.6982, 0.093, 0.652], ["Si", 0.0946, 0.7681, 0.7552], ["O", 0.7658, 0.146, 0.4495], ["O", 0.7996, 0.9272, 0.7385], ["O", 0.1676, 0.4452, 0.1448], ["O", 0.8502, 0.3299, 0.0274], ["N", 0.3468, 0.8427, 0.7551], ["O", 0.7118, 0.2382, 0.8838], ["O", 0.68, 0.6944, 0.6558], ["O", 0.1522, 0.6184, 0.0227], ["O", 0.9937, 0.6807, 0.2549], ["Si", 0.6673, 0.1498, 0.5357], ["Si", 0.6817, 0.9879, 0.7363], ["Si", 0.2618, 0.9845, 0.5394], ["N", 0.9645, 0.7222, 0.0205], ["O", 0.293, 0.2655, 0.2248], ["O", 0.1839, 0.9443, 0.1018], ["O", 0.9938, 0.8455, 0.7276], ["O", 0.057, 0.8802, 0.2684], ["O", 0.2281, 0.6622, 0.4644], ["Si", 0.3081, 0.8214, 0.8801], ["Si", 0.9023, 0.0007, 0.9884], ["Si", 0.0829, 0.9735, 0.1757], ["Ti", 0.0432, 0.3083, 0.7772], ["O", 0.5087, 0.4804, 0.5086], ["O", 0.5634, 0.0874, 0.4818], ["O", 0.8597, 0.5951, 0.7221], ["O", 0.037, 0.6521, 0.8246], ["O", 0.7388, 0.7117, 0.9402], ["N", 0.6159, 0.1178, 0.0447], ["O", 0.3446, 0.0799, 0.1107], ["O", 0.4839, 0.7765, 0.5865], ["O", 0.5082, 0.4402, 0.2949], ["O", 0.32, 0.2543, 0.8007], ["O", 0.3536, 0.5457, 0.0682], ["Si", 0.5211, 0.708, 0.2561], ["Si", 0.9281, 0.9549, 0.7485], ["Si", 0.4415, 0.2402, 0.7551], ["Ti", 0.5868, 0.3951, 0.6045], ["O", 0.8106, 0.7105, 0.1405], ["O", 0.9172, 0.2641, 0.8366], ["O", 0.2166, 0.8723, 0.4953], ["O", 0.8167, 0.8981, 0.0023], ["N", 0.1627, 0.7918, 0.8743], ["O", 0.22, 0.1022, 0.9387], ["O", 0.3884, 0.9701, 0.586], ["Si", 0.7646, 0.1095, 0.3252], ["Si", 0.2519, 0.2288, 0.9106], ["O", 0.0892, 0.4915, 0.3512], ["O", 0.7119, 0.9904, 0.314], ["Si", 0.8563, 0.4607, 0.0294], ["Ti", 0.0448, 0.4324, 0.2258], ["Si", 0.6002, 0.1799, 0.1516], ["Ti", 0.0243, 0.1588, 0.3258], ["O", 0.6857, 0.8451, 0.5061], ["O", 0.864, 0.8155, 0.3505], ["O", 0.3629, 0.7176, 0.9443], ["O", 0.5444, 0.6031, 0.9789]]}, "run_times": ["r²SCAN and HSE06 on the channel's crystal in our DFT code (8 atoms): 8 s on 16 vCPUs (Intel Xeon).", "melt, quench and vibrations of the glass with PET-MAD, 6 runs (116 atoms): 2,561 to 2,648 s each on 4 vCPUs (AMD EPYC).", "r²SCAN relaxation of the glass in our DFT code, 6 runs (116 atoms): 139 to 370 s each on 16 vCPUs (Intel Xeon).", "levels of the glass in our DFT code, once with HSE06 and twice with dielectric-dependent PBE0, 6 runs (116 atoms): 276 to 743 s each on 16 vCPUs (Intel Xeon).", "melt and quench of the insulator on the channel with PET-MAD, 10 runs (281 atoms): 1,237 to 2,406 s each on 16 vCPUs (AMD EPYC).", "r²SCAN relaxation of the stack in our DFT code, 10 runs (377 atoms): 210 to 534 s each on 16 vCPUs (Intel Xeon)."]}